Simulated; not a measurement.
{"formula": "LaRh3Si2", "space_group": "Imma", "property": "relaxed structure and formation energy", "method": {"name": "r²SCAN", "program": "our DFT code", "known_error": "On alloys and other crystals with few anions or none in our tests, it missed measured formation enthalpies by 0.05 eV per atom and volumes by 1.5% on average."}, "notes": ["A learned potential took the relaxation's first steps, and DFT finished it. No distortion of lower symmetry was looked for, except any that an order of spins or orbitals brings, so the crystal may be unstable against one.", "The hull is built from a list of measured and predicted phases of these elements, in the same method. Most of those were relaxed by a learned potential and then loosely by DFT, which in a few left the potential's cell as it was.", "In our tests the cohesive energies of 22 transition metals missed by 0.4 eV per atom on average, and a compound carries its elements' errors in proportion.", "The states at the Fermi level are averaged over about 0.1 eV.", "A label such as Rh1 counts that element's sites, in the structure's order.", "The formation energy is relative to double hcp La, fcc Rh and diamond Si."], "values": {"formation_energy_eV_per_atom": -1.118, "energy_above_hull_meV_per_atom": 0, "cohesive_energy_eV_per_atom": 6.05, "band_gap_eV": 0.0, "states_at_fermi_level_per_eV_per_atom": 0.16, "unenhanced_sommerfeld_coefficient_mJ_per_K2_per_mol_of_atoms": 0.38, "density_g_per_cm3": 8.49, "volume_Å3_per_atom": 16.42, "magnetic_order": "none", "dimensions_of_bonding": 3, "is_polar": false, "nearest_neighbours_Å": {"Rh–Si": 2.42, "La–Rh": 3.13}, "neighbours": {"La": "12 Rh (6 at 3.13 to 3.14 and 6 at 3.53 to 3.58 Å), 6 Si (2 at 3.22, 2 at 3.25 and 2 at 3.34 Å) and 2 La at 3.60 Å", "Rh1": "4 Si at 2.48 Å, 4 Rh at 2.84 Å and 4 La (2 at 3.14 and 2 at 3.53 Å)", "Rh2": "4 Si (2 at 2.42 and 2 at 2.43 Å), 5 Rh (2 at 2.84, 2 at 2.85 and 1 at 3.09 Å) and 4 La (2 at 3.13 and 2 at 3.58 Å)", "Si": "6 Rh (2 at 2.42, 2 at 2.43 and 2 at 2.48 Å), 1 Si at 2.69 Å and 3 La (1 at 3.22, 1 at 3.25 and 1 at 3.34 Å)"}, "lowest_mixture_of_other_formulas": [{"formula": "LaRh6Si4", "space_group": "P-6m2", "share_of_atoms": 0.458, "formation_energy_eV_per_atom": -1.026, "structure_is_by_analogy": true}, {"formula": "LaRh2Si", "space_group": "Cmcm", "share_of_atoms": 0.333, "formation_energy_eV_per_atom": -1.071, "structure_is_by_analogy": true}, {"formula": "LaRh2Si2", "space_group": "I4/mmm", "share_of_atoms": 0.208, "formation_energy_eV_per_atom": -1.129, "structure_is_from": "the Materials Project"}], "energy_above_that_mixture_meV_per_atom": -56}, "measured": ["The measured Debye temperature is 428 K, from the low-temperature heat capacity, on a polycrystal (Pikul et al., arXiv:1004.3858, 2010).", "The measured Sommerfeld coefficient is 3 mJ/K² per mole of formula units, below about 7 K, from the heat capacity, on a polycrystal (Pikul et al., arXiv:1004.3858, 2010).", "Measured: Sommerfeld coefficient 0.5 mJ/(K² mol of atoms) (below about 7 K, from the heat capacity, on a polycrystal)."], "structure": {"cell": {"a": 7.143, "b": 9.804, "c": 5.628}, "sites": [["La", "4e", 0, 0.25, 0.7095], ["Rh", "4c", 0.25, 0.25, 0.25], ["Rh", "8f", 0.2838, 0, 0], ["Si", "8h", 0, 0.0776, 0.1975]], "relaxed_in": "r²SCAN", "before_relaxation": {"source": "a calculated one from the Materials Project", "space_group": "Imma", "cell": {"a": 7.146, "b": 9.805, "c": 5.629}, "sites": [["La", "4e", 0, 0.25, 0.7093], ["Rh", "4c", 0.25, 0.25, 0.25], ["Rh", "8f", 0.2839, 0, 0], ["Si", "8h", 0, 0.0777, 0.1973]]}}, "notes_on_the_results": {"notes": ["An estimate puts this formula's other structure higher. It rests on a stored DFT result in ABINIT's r²SCAN, shifted by a fit to the scale of our DFT code's r²SCAN. Only the shift depends on a structure that a learned potential relaxed. The nearest is in space group P6/mmm, and is estimated to lie about 45 meV per atom higher.", "The relaxed crystal is itself among the listed phases, one from the Materials Project, and the Materials Project or the COD lists a sample in its space group.", "No lower state came from starting with parallel spins.", "Its electrons could fill whole bands, but these overlap the next by at least 0.79 eV."]}, "run_times": {"relaxation_and_ground_state": ["Our DFT code, r²SCAN single point, 4 runs (12 atoms): from 6 s (160 k-points, light settings) to 38 s (48 k-points, spin-polarised) on 4 vCPUs (AMD EPYC), summing to 83 s.", "Our DFT code, r²SCAN single point (12 atoms, 576 k-points): 6 s on 16 vCPUs (AMD EPYC).", "Our DFT code, r²SCAN relaxation (12 atoms, 192 k-points, 7 steps): 78 s on 16 vCPUs (Intel Xeon).", "Our DFT code, r²SCAN single point with band energies (12 atoms, 240 k-points, bands at 188 k-points): 12 s on 16 vCPUs (AMD EPYC).", "Together these used 31 vCPU-minutes."]}}